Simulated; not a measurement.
{"material": "amorphous SiO₂/largely crystalline HfO₂ with an oxide layer of 75% Ta and 25% Li", "family": "dipole layers between amorphous silica and largely crystalline hafnia", "design": {"dopant": "Li", "codopant": "Ta", "share": 75}, "added_cations_1e14_per_cm2": {"Li": 1.81, "Ta": 5.44}, "method": "Learned potentials made this structure. NEP89 quenched the two films, and PET-MAD relaxed them, and then, with every mass set to 25 u, melted the middle of the stack at 5000 K, held it at 3200 K for 4.5 ps, cooled it to 1400 K in 9 ps and then to 100 K, and relaxed it. r²SCAN at 500 eV (PAW, Γ point, dipole correction) then relaxed it for up to 12 steps, towards 0.12 eV/Å. Atoms tagged 0 stayed where the potentials put them, and those tagged 2 moved as one body. The undoped stacks' and crystalline oxides' values were calculated beforehand in the DFT code, with the same PAW files. A threshold shift is the vacuum step of a blank, which is the same stack with a layer of HfO₂, less this stack's.", "check_against_measurements": "This method missed its check: for six elements, differences between mean shifts were 0.32 V off, where 0.25 was allowed and predicting no change gives 0.44. That supports a large change's direction, and not its size. The other quantities are unchecked. No measured shift was compared for Li.", "limits": "There is no silicon channel, gate metal or fixed charge, and the layer was put at the interface by hand. The potentials have no explicit long-range electrostatics. PET-MAD's energies favour large dipoles more than r²SCAN's do, so it probably exaggerates differences between layers. The slab's free faces can set its gap. The melt's height is fixed by an assumed volume for each oxide, which the added thickness mostly repeats.", "note": "This is one small glass. Its step scatters from glass to glass by 0.6 to 1.2 V, depending on the layer, so only the mean of many is a prediction. A state's shares are as the DFT code divides it among the atoms, and another division would give other shares.", "zero_of_the_shifts": "The blank only adds HfO₂ to HfO₂, which should shift nothing, yet its vacuum step lies 0.26 ± 0.05 V from that of the stack with no layer, for an unknown cause. So the zero of these shifts is unsure by about that much, and those from the blank were mostly more negative than the measured ones.", "threshold_shift_of_all_cells_V": {"mean": -0.517, "standard_error": 0.08, "cells": 126, "mean_from_the_stack_with_no_layer": -0.257}, "r2SCAN": {"vacuum_step_hafnia_less_silica_eV": -0.589, "slab_gap_eV": 3.804, "highest_filled_state_shares": {"O": 0.96, "Si": 0.0, "Hf": 0.04, "Ta": 0.0, "Li": 0.0}, "lowest_empty_state_shares": {"O": 0.33, "Si": 0.01, "Hf": 0.09, "Ta": 0.57, "Li": 0.01}, "threshold_shift_V": -1.113, "largest_force_left_eV_per_angstrom": 0.114, "dopants": {"Li": {"effective_coordination_number": 3.89, "oxygen_bond_angstrom": 1.954, "share_of_its_oxygens_on_Si": 0.25, "share_of_its_oxygens_on_Hf": 0.75}, "Ta": {"effective_coordination_number": 4.63, "oxygen_bond_angstrom": 1.907, "share_of_its_oxygens_on_Si": 0.25, "share_of_its_oxygens_on_Hf": 0.58}}, "Si_O_Si_bridges": 44, "oxygens_on_one_Si": 8, "O_O_bonds": 0}, "structure_from_the_learned_potentials": {"cell_angstrom": [10.5, 10.5, 29.0], "elements": "O O O O O Si Si Si Si O Si Si O O O O O O O O Si Si O O Si Si O O O O Si O O Si Si O O Si O O Si Si Si Si O Si O O O O O O Si Si O O O Si O O O O O Si O O O O O Si O O Hf O Hf Hf Hf Hf O O O O O O O O O O O Hf O O O O O O O O O O O O O O Hf Hf Hf O O O O O Hf Hf Hf O O O O O Hf Hf Hf Hf Hf Hf O Hf O Hf Hf O O O O O Hf Hf O O Hf O O O O O O O O O Ta O Ta O Ta O O Li O Ta O O Ta Li O O O Ta", "tags": "011010011110010011100101011000111100001111111011100001110000000000111001221111211121211221222121121212211212212121211212122122221122111121222112111111111111111111111111", "positions_angstrom": [[1.5, 6.109, 8.547], [0.257, 1.679, 11.609], [2.32, 8.798, 11.976], [9.453, 1.032, 5.22], [0.011, 8.123, 12.74], [4.208, 8.184, 6.225], [9.647, 2.476, 6.015], [9.643, 4.483, 13.975], [1.105, 7.831, 11.56], [3.985, 9.702, 10.613], [7.121, 4.351, 9.486], [3.072, 6.487, 8.414], [7.533, 4.379, 7.916], [9.873, 4.656, 12.377], [8.498, 3.562, 5.602], [2.8, 2.696, 7.539], [2.146, 1.586, 9.777], [0.72, 3.823, 10.306], [4.965, 7.504, 11.726], [9.347, 2.106, 7.578], [7.524, 4.675, 6.33], [9.89, 4.644, 10.764], [7.769, 8.031, 7.659], [2.678, 2.918, 11.951], [6.704, 9.218, 7.689], [0.197, 6.937, 8.926], [8.206, 5.102, 14.358], [3.265, 4.152, 5.455], [8.193, 6.123, 5.946], [9.105, 8.671, 5.419], [1.474, 2.514, 10.915], [5.377, 2.421, 12.169], [9.169, 0.578, 9.78], [6.514, 2.001, 11.107], [9.963, 10.041, 5.732], [0.976, 9.902, 5.212], [5.645, 8.907, 6.504], [2.952, 1.328, 8.404], [6.278, 0.504, 10.61], [4.202, 3.545, 14.079], [4.895, 6.124, 10.865], [3.958, 8.803, 11.952], [9.32, 0.943, 11.382], [4.138, 3.443, 12.46], [9.806, 6.039, 9.929], [2.338, 2.895, 5.983], [8.004, 1.891, 11.823], [3.664, 6.502, 9.895], [6.245, 5.634, 10.044], [3.351, 7.867, 7.578], [0.69, 3.065, 5.85], [9.98, 10.101, 7.354], [4.397, 5.188, 6.093], [5.149, 10.281, 9.735], [5.892, 9.037, 9.052], [4.472, 4.89, 11.827], [5.934, 4.643, 5.89], [2.359, 10.478, 5.827], [3.961, 5.355, 7.661], [3.424, 9.337, 5.405], [2.252, 0.192, 7.459], [2.692, 1.472, 5.232], [4.458, 0.77, 8.667], [8.807, 7.499, 6.552], [10.143, 7.243, 7.415], [4.354, 6.725, 5.478], [0.664, 8.097, 10.01], [8.475, 4.035, 10.308], [6.307, 2.989, 9.837], [9.003, 0.622, 8.135], [7.481, 0.161, 7.706], [1.627, 6.374, 12.159], [3.904, 4.981, 23.359], [5.054, 3.23, 23.784], [7.903, 8.696, 19.566], [3.207, 5.095, 19.756], [5.91, 6.348, 18.459], [7.471, 6.547, 15.487], [10.304, 3.24, 23.788], [1.26, 10.305, 20.211], [5.981, 5.119, 16.156], [10.369, 5.352, 17.694], [2.612, 3.238, 23.735], [9.067, 1.532, 17.44], [5.375, 4.982, 21.97], [9.081, 3.42, 19.527], [9.483, 7.228, 19.637], [5.374, 8.483, 21.968], [10.301, 10.239, 23.783], [5.107, 2.455, 18.905], [7.859, 10.237, 23.733], [7.901, 8.487, 21.776], [5.376, 1.485, 21.965], [6.585, 2.825, 20.162], [2.61, 10.235, 23.73], [0.166, 8.578, 17.699], [9.732, 2.945, 14.513], [2.654, 1.49, 21.775], [4.193, 6.859, 19.788], [2.652, 8.489, 21.771], [2.638, 5.723, 15.344], [5.052, 10.234, 23.78], [5.049, 6.732, 23.783], [3.928, 0.602, 19.174], [1.688, 9.519, 16.809], [1.24, 10.24, 22.257], [2.145, 1.461, 19.486], [7.903, 4.986, 21.778], [10.3, 6.736, 23.784], [4.507, 2.68, 16.941], [7.858, 6.74, 23.734], [0.72, 0.041, 15.143], [6.493, 3.234, 22.258], [8.214, 1.662, 19.578], [1.243, 3.24, 22.26], [6.286, 9.874, 20.125], [7.691, 6.63, 17.435], [7.904, 1.489, 21.777], [9.043, 10.288, 19.872], [7.862, 3.237, 23.735], [10.149, 5.003, 19.721], [3.902, 8.483, 23.356], [9.153, 8.486, 23.361], [4.408, 8.921, 19.517], [6.489, 6.733, 22.259], [9.156, 4.986, 23.362], [2.608, 6.738, 23.726], [3.908, 1.483, 23.359], [5.39, 8.257, 18.005], [10.428, 1.679, 16.032], [6.491, 10.235, 22.258], [0.124, 8.489, 21.971], [1.13, 3.563, 20.055], [6.807, 6.915, 20.093], [1.381, 6.49, 20.125], [1.378, 0.884, 17.613], [9.156, 1.489, 23.362], [0.744, 8.406, 19.572], [0.126, 1.492, 21.972], [2.653, 4.984, 21.773], [1.238, 6.738, 22.255], [6.059, 10.246, 15.54], [3.456, 3.02, 19.833], [0.124, 4.988, 21.969], [2.532, 5.167, 17.904], [0.284, 5.413, 14.732], [0.977, 8.161, 15.128], [8.726, 8.135, 14.889], [1.319, 3.128, 16.273], [8.809, 0.378, 15.117], [1.335, 4.912, 16.543], [3.462, 7.699, 13.923], [4.827, 9.008, 14.819], [6.699, 1.338, 18.112], [5.408, 3.446, 15.564], [4.648, 9.761, 13.088], [3.487, 9.39, 16.014], [9.503, 7.097, 17.668], [9.3, 10.322, 12.56], [9.907, 9.339, 14.165], [5.913, 7.511, 14.872], [7.882, 9.414, 17.566], [1.847, 6.846, 14.064], [8.131, 1.875, 13.964], [2.557, 8.757, 18.562], [6.842, 2.323, 15.349], [5.064, 4.59, 18.839], [7.499, 0.405, 16.613]]}, "structure_after_r2SCAN": {"cell_angstrom": [10.5, 10.5, 29.0], "elements": "O O O O O Si Si Si Si O Si Si O O O O O O O O Si Si O O Si Si O O O O Si O O Si Si O O Si O O Si Si Si Si O Si O O O O O O Si Si O O O Si O O O O O Si O O O O O Si O O Hf O Hf Hf Hf Hf O O O O O O O O O O O Hf O O O O O O O O O O O O O O Hf Hf Hf O O O O O Hf Hf Hf O O O O O Hf Hf Hf Hf Hf Hf O Hf O Hf Hf O O O O O Hf Hf O O Hf O O O O O O O O O Ta O Ta O Ta O O Li O Ta O O Ta Li O O O Ta", "tags": "011010011110010011100101011000111100001111111011100001110000000000111001221111211121211221222121121212211212212121211212122122221122111121222112111111111111111111111111", "positions_angstrom": [[1.5, 6.109, 8.547], [0.207, 1.666, 11.608], [2.164, 8.914, 11.834], [9.453, 1.032, 5.22], [-0.074, 8.107, 12.74], [4.208, 8.184, 6.225], [9.647, 2.476, 6.015], [9.372, 4.589, 13.928], [0.976, 7.905, 11.49], [3.95, 9.61, 10.556], [7.073, 4.362, 9.478], [3.072, 6.487, 8.414], [7.533, 4.379, 7.916], [9.744, 4.733, 12.357], [8.498, 3.562, 5.602], [2.8, 2.696, 7.539], [2.104, 1.588, 9.752], [0.652, 3.813, 10.321], [4.879, 7.502, 11.77], [9.347, 2.106, 7.578], [7.524, 4.675, 6.33], [9.828, 4.653, 10.752], [7.769, 8.031, 7.659], [2.627, 2.906, 11.911], [6.704, 9.218, 7.689], [0.178, 6.924, 8.908], [7.908, 5.193, 14.24], [3.265, 4.152, 5.455], [8.193, 6.123, 5.946], [9.105, 8.671, 5.419], [1.418, 2.498, 10.899], [5.334, 2.449, 12.159], [9.143, 0.587, 9.765], [6.453, 2.011, 11.085], [9.963, 10.041, 5.732], [0.976, 9.902, 5.212], [5.645, 8.907, 6.504], [2.952, 1.328, 8.404], [6.211, 0.504, 10.629], [4.062, 3.611, 14.018], [4.862, 6.149, 10.867], [3.808, 8.785, 11.954], [9.261, 0.957, 11.36], [4.073, 3.455, 12.412], [9.77, 6.016, 9.877], [2.338, 2.895, 5.983], [7.951, 1.914, 11.789], [3.65, 6.539, 9.885], [6.214, 5.657, 10.036], [3.351, 7.867, 7.578], [0.69, 3.065, 5.85], [9.98, 10.101, 7.354], [4.397, 5.188, 6.093], [5.116, 10.247, 9.739], [5.907, 9.034, 9.054], [4.416, 4.881, 11.758], [5.934, 4.643, 5.89], [2.359, 10.478, 5.827], [3.961, 5.355, 7.661], [3.424, 9.337, 5.405], [2.252, 0.192, 7.459], [2.692, 1.472, 5.232], [4.458, 0.77, 8.667], [8.807, 7.499, 6.552], [10.143, 7.243, 7.415], [4.354, 6.725, 5.478], [0.528, 8.143, 9.944], [8.418, 4.036, 10.299], [6.254, 2.995, 9.807], [9.003, 0.622, 8.135], [7.481, 0.161, 7.706], [1.519, 6.443, 12.047], [3.535, 5.014, 23.218], [4.685, 3.263, 23.643], [7.532, 8.705, 19.392], [2.863, 5.115, 19.626], [5.552, 6.359, 18.307], [7.211, 6.651, 15.421], [9.935, 3.273, 23.647], [0.903, 10.353, 20.074], [5.726, 5.226, 16.159], [10.054, 5.382, 17.568], [2.243, 3.271, 23.594], [8.789, 1.586, 17.343], [5.005, 5.015, 21.829], [8.76, 3.442, 19.444], [9.136, 7.263, 19.504], [5.004, 8.516, 21.826], [9.931, 10.272, 23.642], [4.775, 2.458, 18.798], [7.489, 10.27, 23.592], [7.531, 8.52, 21.635], [5.006, 1.518, 21.824], [6.249, 2.857, 20.036], [2.24, 10.268, 23.589], [-0.165, 8.656, 17.577], [9.476, 3.056, 14.467], [2.284, 1.523, 21.634], [3.861, 6.871, 19.671], [2.282, 8.522, 21.63], [2.373, 5.766, 15.191], [4.682, 10.267, 23.639], [4.68, 6.765, 23.641], [3.574, 0.631, 19.042], [1.408, 9.582, 16.749], [0.87, 10.273, 22.116], [1.817, 1.512, 19.396], [7.533, 5.019, 21.637], [9.931, 6.769, 23.643], [4.242, 2.723, 16.825], [7.488, 6.773, 23.592], [0.495, 0.13, 15.049], [6.123, 3.267, 22.117], [7.883, 1.688, 19.476], [0.873, 3.273, 22.118], [5.926, 9.903, 19.98], [7.397, 6.758, 17.363], [7.535, 1.522, 21.636], [8.682, 10.287, 19.73], [7.492, 3.27, 23.594], [9.8, 5.052, 19.596], [3.532, 8.516, 23.215], [8.783, 8.52, 23.22], [4.073, 8.922, 19.408], [6.119, 6.767, 22.118], [8.786, 5.019, 23.221], [2.238, 6.772, 23.585], [3.538, 1.516, 23.218], [5.036, 8.279, 17.87], [10.183, 1.745, 15.965], [6.121, 10.268, 22.117], [-0.246, 8.522, 21.83], [0.809, 3.623, 19.899], [6.446, 6.943, 19.95], [1.021, 6.519, 19.988], [1.051, 0.953, 17.51], [8.786, 1.522, 23.221], [0.381, 8.454, 19.455], [-0.244, 1.526, 21.83], [2.284, 5.017, 21.632], [0.868, 6.771, 22.114], [5.773, 10.426, 15.415], [3.139, 3.048, 19.742], [-0.246, 5.021, 21.828], [2.25, 5.316, 17.76], [-0.03, 5.552, 14.697], [0.757, 8.24, 15.086], [8.506, 8.177, 14.804], [1.072, 3.202, 16.196], [8.579, 0.437, 14.999], [1.039, 4.989, 16.427], [3.22, 7.824, 13.774], [4.583, 9.132, 14.779], [6.4, 1.383, 17.996], [5.206, 3.54, 15.532], [4.458, 9.84, 13.028], [3.201, 9.497, 15.923], [9.223, 7.14, 17.557], [9.199, 10.276, 12.459], [9.718, 9.384, 14.127], [5.648, 7.617, 14.85], [7.549, 9.47, 17.401], [1.608, 6.932, 13.962], [7.903, 2.007, 13.913], [2.219, 8.783, 18.469], [6.663, 2.454, 15.331], [4.724, 4.598, 18.723], [7.246, 0.502, 16.495]]}, "run_times": ["melt and quench of 2 cells with the learned potential PET-MAD, 64 runs (168 atoms): 2,199 to 11,601 s each on 4 vCPUs (AMD EPYC, Intel Xeon).", "r²SCAN relaxation, 127 runs (168 atoms): 124 to 690 s each on 16 vCPUs (AMD EPYC, Intel Xeon).", "HSE06 single point, 4 runs (168 atoms): 436 to 1,161 s each on 16 vCPUs (AMD EPYC, Intel Xeon)."]}